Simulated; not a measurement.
{"material": "amorphous As₃₅Si₁₄Te₅₁", "family": "selector and phase-change alloys", "design": {"base": "Te", "second": "As", "second_percent": 35, "third": "Si", "third_percent": 14, "fourth": null, "fourth_percent": 0}, "nominal_atomic_percent": {"As": 35.0, "Si": 14.0, "Te": 51.0}, "method": "One cell of this glass, which learned potentials quenched from the melt and DFT then relaxed. One cell's values scatter about the glass's. The melts were cooled under a load, which was chosen to bring six trial glasses near their measured densities. So fast a quench leaves more disorder than a real glass has, and the composition may really crystallise or unmix. VASP then calculated the cells in r²SCAN+rVV10 at one k-point, without spin. A cell counts as relaxed if no force is over 0.15 eV/Å. A learned potential proposes how the ions follow a strain or a field, and directions in which it slides are pinned. That can leave one cell's modulus a fifth too high. The moduli are Voigt's averages, an upper bound. Neighbours are counted within 0.4 Å of the sum of their covalent radii but not across four-membered rings, and their means are over the atoms. The mean bond length averages each kind of bond's median. The formation energy is from the elements' crystals and molecules, whose runs had their own cutoff and k-meshes, with no correction. The electrons' responses are plain r²SCAN's. The spectrum is of independent electrons on a finer mesh, with the empty bands raised by HSE06's shift. Tauc's line is fitted where α is 100,000 to 400,000 per cm. The index is at 1550 nm, from that spectrum alone. The index leaves out the defects' absorption, below the Tauc gap or under 0.25 eV in r²SCAN. A nearly gapless cell's index can be a fifth from the others'.", "check_against_measurements": {"summary": "Against measurements on chalcogenide films and glasses, this method's mean error, and its root-mean-square error in a change, were: density 3% low and 4% (32 cases, and 1 with no value); Young's modulus 14% low and 20% (32 cases); index 7% high and 11% (18 cases); dielectric constant κ 4% high and 24% (8 cases, and 2 with no value); Tauc gap 22% low and 29% (27 cases). Over amorphous materials of all sorts, they were 1% high and 2% for 50 bond lengths, and 1% high and 13% for 53 coordination numbers. Between like materials the Tauc gap did no better than predicting no change. There were too few cases to judge dielectric constant κ. No formation energy or thermal conductivity was compared.", "properties": {"density": {"bar": "met", "least_change_taken_as_resolved": "10%"}, "Young's modulus": {"bar": "missed, with an error in a change of 20%, against a bar of 13% and 44% for predicting no change", "least_change_taken_as_resolved": "22%"}, "refractive index": {"bar": "missed, with an error in a change of 11%, against a bar of 3.5% and 22% for predicting no change", "least_change_taken_as_resolved": "13%"}, "mean bond length": {"bar": "missed, with an error in a change of 2.7% among films, against a bar of 2% and 22% for predicting no change", "least_change_taken_as_resolved": "4%"}, "mean coordination number": {"bar": "missed, with an error in a change of 13% (15% among films), against a bar of 10% and 69% for predicting no change", "least_change_taken_as_resolved": "17%"}}, "failed": {"Tauc gap, between like materials": "an error in a change of 29%, against a bar of 9% and 24% for predicting no change"}}, "atoms_in_the_cell": {"As": 36, "Si": 14, "Te": 52}, "density_g_per_cm3": 4.861, "youngs_modulus_gpa": 19.765, "mean_coordination": 2.608, "mean_bond_length_angstrom": 2.565, "formation_energy_ev_per_atom": 0.073, "bulk_modulus_gpa": 14.767, "shear_modulus_gpa": 7.739, "failures": [], "structure_from_the_learned_potential": {"cubic_cell_side_angstrom": 14.799, "positions_angstrom": {"As": [[12.253, 3.298, 9.805], [4.032, 1.842, 5.14], [5.908, 3.846, 11.296], [4.732, 1.833, 2.76], [2.683, 10.428, 3.162], [14.642, 8.794, 11.39], [6.386, 10.895, 1.395], [10.345, 10.004, 10.488], [2.689, 14.568, 4.791], [7.597, 10.023, 3.334], [8.764, 1.265, 9.878], [0.04, 13.864, 12.331], [7.515, 6.656, 1.199], [0.528, 10.464, 14.589], [5.942, 3.984, 2.582], [10.205, 0.088, 6.789], [3.697, 6.581, 8.429], [10.718, 5.065, 1.669], [12.049, 10.12, 8.673], [12.594, 4.114, 13.491], [13.073, 6.506, 13.889], [3.934, 5.281, 14.111], [9.101, 8.293, 2.234], [10.966, 1.439, 3.314], [14.38, 5.811, 5.581], [11.117, 12.86, 8.005], [4.644, 12.361, 10.846], [0.827, 12.101, 3.053], [1.155, 7.862, 9.519], [8.334, 3.16, 8.391], [7.795, 14.725, 1.982], [6.044, 6.789, 7.616], [4.022, 5.369, 1.813], [10.18, 0.026, 1.43], [13.753, 10.806, 10.312], [6.601, 1.434, 11.192]], "Si": [[2.059, 9.909, 8.61], [7.891, 4.587, 10.25], [2.089, 9.258, 1.151], [2.418, 3.571, 5.48], [13.574, 0.954, 11.707], [7.904, 12.645, 0.883], [6.977, 3.419, 0.523], [9.969, 11.586, 6.363], [1.21, 12.548, 0.749], [4.377, 11.924, 2.289], [5.309, 7.379, 1.665], [10.472, 2.388, 11.092], [6.184, 4.745, 13.528], [11.425, 8.181, 5.72]], "Te": [[14.413, 14.365, 0.101], [9.463, 3.07, 0.589], [7.46, 6.962, 13.405], [13.778, 10.579, 1.915], [1.056, 7.037, 1.8], [0.368, 10.454, 6.754], [10.266, 9.33, 0.192], [12.219, 14.79, 5.125], [3.222, 4.086, 9.421], [12.939, 3.679, 1.238], [11.675, 10.539, 4.831], [3.447, 2.68, 13.82], [3.346, 7.435, 10.926], [4.179, 8.741, 14.604], [12.477, 7.617, 7.977], [2.118, 11.792, 10.319], [14.795, 3.056, 12.496], [8.488, 13.396, 5.428], [1.363, 7.637, 5.103], [9.685, 4.594, 11.992], [1.208, 3.449, 7.659], [6.218, 4.424, 6.412], [2.437, 2.148, 1.499], [8.567, 9.782, 7.456], [5.871, 10.097, 10.369], [9.003, 7.564, 5.751], [11.965, 11.224, 12.196], [7.573, 10.284, 12.705], [4.275, 9.602, 7.56], [5.576, 8.43, 3.942], [8.774, 2.338, 4.441], [3.613, 13.146, 0.208], [14.643, 13.153, 7.288], [5.757, 13.329, 8.667], [5.089, 1.196, 9.03], [11.281, 0.714, 12.764], [7.694, 6.982, 9.665], [6.565, 0.991, 14.673], [10.242, 12.097, 1.626], [13.284, 0.934, 9.201], [10.451, 4.638, 4.297], [12.614, 6.948, 3.857], [2.436, 14.005, 7.35], [12.635, 7.107, 11.355], [9.131, 12.239, 9.624], [3.879, 5.666, 5.322], [4.924, 13.199, 4.405], [2.187, 0.275, 11.593], [10.731, 4.044, 7.833], [7.864, 12.996, 13.158], [0.431, 3.811, 3.973], [0.885, 6.416, 13.845]]}}, "structure_relaxed_by_dft": {"cubic_cell_side_angstrom": 14.922, "positions_angstrom": {"As": [[12.47, 3.279, 9.827], [3.953, 1.894, 5.26], [6.09, 3.741, 11.409], [4.853, 1.954, 2.929], [2.692, 10.522, 3.205], [0.048, 8.91, 11.578], [6.314, 10.993, 1.386], [10.64, 10.108, 10.616], [2.567, 14.793, 4.729], [7.563, 10.135, 3.33], [8.985, 1.305, 9.858], [0.046, 13.924, 12.489], [7.589, 6.83, 1.083], [0.477, 10.531, 14.786], [6.07, 4.161, 2.674], [9.975, 14.884, 6.734], [3.806, 6.709, 8.314], [10.828, 4.939, 1.595], [12.29, 10.246, 8.743], [12.73, 4.076, 13.574], [13.269, 6.462, 13.971], [4.079, 5.207, 14.162], [9.098, 8.467, 2.221], [10.961, 1.501, 3.407], [14.385, 5.857, 5.64], [11.014, 12.961, 8.048], [4.848, 12.511, 10.858], [0.841, 12.194, 3.113], [1.359, 8.016, 9.678], [8.485, 3.229, 8.426], [7.643, 0.018, 2.116], [6.202, 6.735, 7.569], [4.133, 5.411, 1.728], [9.968, 0.37, 1.383], [14.119, 10.863, 10.342], [6.905, 1.376, 11.288]], "Si": [[2.186, 10.085, 8.686], [8.021, 4.611, 10.332], [2.094, 9.338, 1.196], [2.344, 3.632, 5.634], [13.695, 0.858, 11.768], [7.767, 12.834, 0.99], [6.971, 3.416, 0.601], [9.997, 11.557, 6.421], [1.164, 12.631, 0.786], [4.324, 12.025, 2.278], [5.345, 7.467, 1.566], [10.644, 2.459, 11.118], [6.346, 4.715, 13.615], [11.519, 8.217, 5.73]], "Te": [[14.535, 14.498, 0.109], [9.487, 2.964, 0.425], [7.438, 7.043, 13.384], [13.874, 10.674, 1.999], [1.076, 7.098, 1.857], [0.487, 10.551, 6.828], [10.396, 9.926, 0.397], [12.069, 14.776, 5.163], [3.24, 4.271, 9.577], [13.051, 3.563, 1.205], [11.806, 10.595, 4.93], [3.356, 2.633, 14.035], [3.551, 7.376, 10.946], [4.134, 8.823, 14.672], [12.531, 7.724, 8.022], [2.303, 12.053, 10.352], [14.882, 3.002, 12.51], [8.427, 13.233, 5.34], [1.315, 7.603, 5.163], [9.904, 4.718, 11.997], [1.194, 3.551, 7.872], [6.215, 4.307, 6.534], [2.548, 2.235, 1.704], [8.71, 9.724, 7.59], [5.709, 10.042, 10.599], [9.078, 7.643, 5.7], [12.305, 11.491, 12.124], [7.637, 10.456, 12.79], [4.387, 9.63, 7.63], [5.613, 8.429, 3.879], [8.768, 2.399, 4.507], [3.557, 13.205, 0.167], [14.783, 13.218, 7.437], [5.963, 13.46, 8.652], [5.292, 1.134, 9.206], [11.38, 0.764, 12.824], [7.692, 6.998, 9.733], [6.331, 1.045, 0.009], [10.0, 12.137, 2.027], [13.381, 0.842, 9.257], [10.433, 4.713, 4.222], [12.68, 6.954, 3.838], [2.383, 14.24, 7.299], [12.982, 7.218, 11.446], [9.149, 12.189, 9.774], [3.863, 5.692, 5.423], [4.85, 13.48, 4.294], [2.217, 0.208, 11.717], [10.931, 3.927, 7.808], [7.964, 13.145, 13.401], [0.365, 3.848, 4.108], [0.938, 6.361, 14.05]]}}, "run_times": ["melt and quench on a learned NEP in LAMMPS, and an anneal on PET-MAD-S 1.6, 6 runs (98 to 102 atoms): 984 to 1,460 s each on 4 vCPUs (AMD EPYC).", "r²SCAN+rVV10 relaxation in VASP, 6 runs (98 to 102 atoms): 393 to 2,554 s each on 16 vCPUs (AMD EPYC, Intel Xeon).", "r²SCAN response to a field in VASP, with no result, 3 runs: 88 to 6,039 s each on 16 vCPUs (AMD EPYC, Intel Xeon).", "r²SCAN+rVV10 elastic constants in VASP, 6 runs (98 to 102 atoms): 950 to 1,432 s each on 16 vCPUs (AMD EPYC, Intel Xeon).", "HSE06 levels in VASP, 4 runs (98 to 102 atoms): 189 to 224 s each on 16 vCPUs (AMD EPYC, Intel Xeon).", "r²SCAN optical spectrum in VASP, 4 runs (98 to 102 atoms): 444 to 583 s each on 16 vCPUs (AMD EPYC, Intel Xeon).", "r²SCAN response to a field in VASP (102 atoms): 1,365 s on 16 vCPUs (Intel Xeon).", "r²SCAN+rVV10 force constants in VASP (102 atoms): 1,026 s on 16 vCPUs (Intel Xeon)."]}